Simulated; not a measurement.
{"material": "amorphous Al₂Hf₂O₇ on monolayer MoTe₂", "family": "amorphous insulators on monolayer channels", "design": {"channel": "MoTe2", "host": "Al", "guest": "Hf", "share": 0.5, "nitrogen": 0}, "what": "one periodic stack of amorphous Al₂Hf₂O₇ and monolayer MoTe₂, with two interfaces", "formula": "Al28Hf28Mo12H8O102Te24", "method": "A stack is periodic, with one perfect trigonal prismatic sheet of 12 formula units between the two faces of a film of the insulator. The film was melted and quenched alone by the learned potential PET-MAD, with every mass set to 25 u, and four hydrogens on each face, which extra anions balance (two H₂O in an oxide). Restraints kept it within 21 Å, the anions apart, and each hydrogen on an anion near its face. That potential, with D3's dispersion, laid the sheet on the film and set the stack's height. Then r²SCAN+rVV10 relaxed its atoms for up to about eight steps at Γ, and r²SCAN at one other k-point lined up the sheet and the film's middle by the potentials at their atoms. The insulator's edges are medians over 6 cells of the glass alone, which PET-MAD quenched and r²SCAN relaxed. They are from PBE0 with 1/ε∞ of exact exchange, in one snapshot of PET-MAD's zero-point and 300 K vibrations. The sheet is cut from the 2H crystal, as r²SCAN+rVV10 relaxes that. Its edges are the free sheet's in HSE06, each moved as spin–orbit coupling moves r²SCAN's. The code is our DFT code, but for the crystal, the spin–orbit shifts and the glass's ε∞, which are VASP's.", "check_against_measurements": {"summary": "This method failed its check, against 20 barriers for holes by photoemission on MoS₂ and WS₂ of one or more layers. A change of insulator was 1.31 eV off (root mean square), where 0.5 was allowed and predicting no change gives 1.28. The values were 1.0 eV off, and the worst, one each of TiO₂ and ZnO, 2.5 eV. Three changes of channel on silica were 0.95 eV off, against 0.57. Six conduction edges by internal photoemission were from 0.4 eV too low to 1.4 eV too high. These figures are from before hydrogen was tethered to the anions in the melt. The channel's gap, which the barrier for electrons subtracts, is unchecked, as are the density, the permittivity and the bonds.", "properties": {}}, "caveats": ["The barriers rest on the dipoles of the film's faces, which the potential and the assumed amount of hydrogen set, and the standard errors leave that out. The potential feels no long-range field, and nothing keeps a film unpolarised. So a stack's barriers are for the film's middle, between faces whose own can differ by 2 eV. An insulator that is grown on a sheet may meet it quite differently, and its screening of the sheet's gap isn't included.", "A stack has a gap if r²SCAN gives it over 0.3 eV at its one k-point. The others are averaged in, and the mean is unsound if they are the majority.", "By our own rule, a cell is partly crystallised if its cations' strongest Bragg peak is over half a perfect crystal's. Glassy ones have 0.15 to 0.4 of it, and some lie between.", "The hybrid's gaps of these glasses can miss those of real films by about 2 eV either way. Silica's is 9.9 eV against a measured 8.9 (Afanas'ev and Stesmans, 2000).", "The quick quench leaves defects in some films, such as molecules of water, or silicon with under four anions."], "this_stack": {"electron_barrier_ev": 1.667, "hole_barrier_ev": 3.602, "r2scan_gap_at_one_k_point_ev": 1.51}, "mean_of_all_stacks": {"electron_barrier_ev": 1.76, "hole_barrier_ev": 3.509, "percent_with_a_gap": 100.0}, "partly_crystallised": false, "strongest_bragg_peak_of_the_cations": 0.247, "closest_pair_across_without_hydrogen": {"atoms": "Te–O", "angstrom": 3.01}, "hydrogens_on_no_anion": 0, "oxygens_with_two_or_more_hydrogens": 1, "quench_ps": 14.7, "structure_from_learned_potential": {"lattice_angstrom": [[12.271, 0.0, 0.0], [-6.135, 10.627, 0.0], [0.0, 0.0, 25.803]], "sites_fractional": [["Mo", 0.1683, 0.6695, 0.0482], ["Te", 0.8361, 0.3361, 0.9767], ["Te", 0.8327, 0.3339, 0.1163], ["Mo", 0.3347, 0.0015, 0.0472], ["Te", 0.0017, 0.6689, 0.978], ["Te", 0.0001, 0.6683, 0.1169], ["Mo", 0.1692, 0.1688, 0.0483], ["Te", 0.8338, 0.8335, 0.9768], ["Te", 0.8334, 0.8354, 0.1165], ["Mo", 0.3342, 0.5018, 0.0486], ["Te", 0.0026, 0.1683, 0.9793], ["Te", 0.9996, 0.1671, 0.1167], ["Mo", 0.4998, 0.8339, 0.0464], ["Te", 0.1685, 0.5035, 0.9793], ["Te", 0.1667, 0.5016, 0.1179], ["Mo", 0.5015, 0.3351, 0.0477], ["Te", 0.1675, 0.0021, 0.9781], ["Te", 0.1681, 0.0009, 0.1171], ["Mo", 0.6669, 0.6688, 0.047], ["Te", 0.3353, 0.3357, 0.979], ["Te", 0.3355, 0.3351, 0.1179], ["Mo", 0.8338, 0.0001, 0.0461], ["Te", 0.4983, 0.6652, 0.9776], ["Te", 0.5018, 0.6704, 0.1173], ["Mo", 0.668, 0.1694, 0.0453], ["Te", 0.3329, 0.8339, 0.9772], ["Te", 0.3361, 0.8359, 0.1171], ["Mo", 0.8342, 0.5016, 0.047], ["Te", 0.4998, 0.1686, 0.9767], ["Te", 0.5026, 0.1677, 0.1163], ["Mo", 0.0005, 0.8355, 0.0474], ["Te", 0.667, 0.5014, 0.9776], ["Te", 0.6681, 0.5026, 0.1166], ["Mo", 0.0009, 0.3355, 0.0477], ["Te", 0.6669, 1.0, 0.9763], ["Te", 0.6679, 0.0032, 0.1137], ["O", 0.4301, 0.0293, 0.8352], ["Hf", 0.7365, 0.9251, 0.8324], ["Hf", 0.4772, 0.4459, 0.5053], ["Al", 0.7327, 0.4273, 0.7384], ["Hf", 0.7828, 0.9397, 0.3849], ["O", 0.1355, 0.6761, 0.4967], ["O", 0.2357, 0.1392, 0.5985], ["Al", 0.0151, 0.9422, 0.7856], ["Al", 0.6211, 0.998, 0.2869], ["O", 0.8399, 0.9781, 0.5898], ["Hf", 0.4436, 0.6146, 0.7057], ["O", 0.2919, 0.8212, 0.7753], ["Hf", 0.862, 0.6844, 0.3884], ["Al", 0.9175, 0.5549, 0.6101], ["Al", 0.2203, 0.3794, 0.7252], ["Hf", 0.2249, 0.8644, 0.4695], ["Hf", 0.4979, 0.0179, 0.5695], ["O", 0.0766, 0.0654, 0.8341], ["O", 0.1902, 0.2571, 0.6765], ["O", 0.5826, 0.6994, 0.7656], ["O", 0.4171, 0.3141, 0.6353], ["O", 0.4591, 0.5066, 0.8405], ["Hf", 0.1104, 0.2908, 0.5025], ["Al", 0.3245, 0.6128, 0.4901], ["O", 0.4768, 0.5095, 0.5791], ["Hf", 0.5406, 0.9143, 0.4657], ["Al", 0.7965, 0.6797, 0.5263], ["O", 0.7343, 0.9997, 0.3259], ["O", 0.9738, 0.277, 0.4491], ["O", 0.5956, 0.575, 0.6815], ["O", 0.3489, 0.0421, 0.5648], ["Al", 0.0066, 0.4244, 0.7632], ["O", 0.824, 0.8258, 0.5038], ["O", 0.7439, 0.4862, 0.3667], ["O", 0.1521, 0.7407, 0.6921], ["O", 0.5924, 0.3837, 0.7774], ["O", 0.1613, 0.8056, 0.585], ["Hf", 0.3552, 0.7718, 0.3652], ["O", 0.9337, 0.0054, 0.4326], ["Al", 0.6011, 0.6269, 0.6161], ["Al", 0.8681, 0.8615, 0.6175], ["O", 0.8431, 0.164, 0.5379], ["O", 0.0669, 0.5546, 0.6005], ["O", 0.1443, 0.0508, 0.3654], ["O", 0.8218, 0.8354, 0.6815], ["O", 0.1985, 0.6519, 0.3148], ["Hf", 0.1042, 0.0317, 0.4488], ["O", 0.6014, 0.3695, 0.2922], ["O", 0.6615, 0.3996, 0.675], ["Al", 0.513, 0.6549, 0.4097], ["Hf", 0.0157, 0.3781, 0.6357], ["O", 0.6744, 0.2471, 0.7329], ["O", 0.1027, 0.3291, 0.5827], ["O", 0.2374, 0.962, 0.6635], ["O", 0.5295, 0.717, 0.6337], ["O", 0.654, 0.0724, 0.617], ["O", 0.3211, 0.6648, 0.5554], ["O", 0.0433, 0.1045, 0.515], ["O", 0.3838, 0.7384, 0.7118], ["O", 0.9216, 0.4245, 0.3178], ["O", 0.1626, 0.3343, 0.8881], ["O", 0.6613, 0.5323, 0.5088], ["Al", 0.2778, 0.6664, 0.7745], ["Hf", 0.2529, 0.1313, 0.6802], ["O", 0.4107, 0.8712, 0.6217], ["Al", 0.4606, 0.7735, 0.5911], ["O", 0.28, 0.9723, 0.32], ["O", 0.1498, 0.0535, 0.7455], ["O", 0.7522, 0.7118, 0.5903], ["O", 0.7894, 0.2561, 0.3922], ["O", 0.3029, 0.4895, 0.6581], ["O", 0.3618, 0.3714, 0.3347], ["O", 0.4583, 0.274, 0.5262], ["Hf", 0.2852, 0.3601, 0.608], ["Al", 0.1796, 0.9735, 0.5752], ["O", 0.6168, 0.1439, 0.2994], ["O", 0.4047, 0.6311, 0.3581], ["O", 0.3157, 0.0555, 0.4415], ["O", 0.9428, 0.6633, 0.6599], ["Al", 0.459, 0.3981, 0.7986], ["O", 0.3715, 0.2326, 0.814], ["O", 0.0164, 0.8044, 0.7754], ["O", 0.4416, 0.5759, 0.4695], ["O", 0.99, 0.1739, 0.3498], ["O", 0.5952, 0.5837, 0.3864], ["Al", 0.1438, 0.8865, 0.3595], ["O", 0.683, 0.3279, 0.4739], ["Hf", 0.0023, 0.6575, 0.7407], ["O", 0.8576, 0.6306, 0.4602], ["Al", 0.3155, 0.4889, 0.3241], ["O", 0.472, 0.0152, 0.7398], ["O", 0.6092, 0.8178, 0.4165], ["O", 0.6302, 0.9578, 0.2243], ["O", 0.5634, 0.878, 0.542], ["Hf", 0.0281, 0.2164, 0.8416], ["Hf", 0.4903, 0.2024, 0.4609], ["O", 0.3795, 0.897, 0.5057], ["O", 0.0497, 0.8526, 0.418], ["Hf", 0.5388, 0.4132, 0.365], ["O", 0.5459, 0.192, 0.6085], ["Hf", 0.7302, 0.3265, 0.3353], ["O", 0.1677, 0.3999, 0.3527], ["O", 0.2902, 0.5251, 0.2619], ["Al", 0.0907, 0.807, 0.6452], ["Al", 0.5139, 0.3866, 0.6915], ["Al", 0.0403, 0.5843, 0.34], ["O", 0.409, 0.4163, 0.7342], ["O", 0.4047, 0.7324, 0.823], ["O", 0.6668, 0.2026, 0.834], ["O", 0.2214, 0.8053, 0.3943], ["O", 0.6128, 0.9695, 0.8101], ["Al", 0.4468, 0.9028, 0.8034], ["O", 0.5868, 0.1017, 0.4952], ["O", 0.1785, 0.2299, 0.4354], ["Al", 0.2135, 0.1652, 0.7973], ["O", 0.8513, 0.3941, 0.6258], ["O", 0.847, 0.8835, 0.785], ["O", 0.1068, 0.5856, 0.779], ["Al", 0.181, 0.6816, 0.5636], ["O", 0.8701, 0.2093, 0.6509], ["O", 0.1658, 0.2759, 0.7824], ["Hf", 0.5104, 0.1769, 0.7762], ["O", 0.9052, 0.4266, 0.4939], ["O", 0.0065, 0.709, 0.3392], ["Hf", 0.8556, 0.9971, 0.5066], ["O", 0.7398, 0.0314, 0.4543], ["O", 0.1726, 0.483, 0.4834], ["O", 0.2944, 0.5317, 0.7588], ["O", 0.0279, 0.8989, 0.6133], ["O", 0.3786, 0.7339, 0.4423], ["Al", 0.4117, 0.2013, 0.5868], ["Hf", 0.1694, 0.2232, 0.3602], ["O", 0.0769, 0.3939, 0.7087], ["O", 0.4722, 0.9618, 0.4024], ["Hf", 0.7472, 0.7203, 0.7367], ["Hf", 0.6957, 0.2442, 0.6556], ["Al", 0.8032, 0.0968, 0.6019], ["Hf", 0.452, 0.0542, 0.3436], ["Al", 0.0557, 0.5245, 0.4678], ["O", 0.8633, 0.0756, 0.8669], ["O", 0.5432, 0.2319, 0.379], ["O", 0.2859, 0.3541, 0.5272], ["O", 0.4661, 0.3499, 0.4353], ["Hf", 0.338, 0.874, 0.6974], ["O", 0.8154, 0.8046, 0.3637], ["Al", 0.7912, 0.4838, 0.4958], ["O", 0.8915, 0.4571, 0.7394], ["O", 0.6322, 0.7707, 0.8689], ["O", 0.8603, 0.583, 0.5538], ["O", 0.8022, 0.5968, 0.7503], ["O", 0.463, 0.8982, 0.3104], ["O", 0.9555, 0.3086, 0.8092], ["Hf", 0.7866, 0.2317, 0.4747], ["O", 0.1326, 0.9396, 0.5092], ["Hf", 0.9815, 0.324, 0.3735], ["Al", 0.504, 0.6637, 0.8304], ["O", 0.0444, 0.5194, 0.4005], ["O", 0.4201, 0.2053, 0.7151], ["H", 0.5488, 0.3184, 0.2643], ["H", 0.7032, 0.9512, 0.217], ["H", 0.3549, 0.568, 0.2364], ["H", 0.2214, 0.6118, 0.2868], ["H", 0.7546, 0.2566, 0.8245], ["H", 0.6558, 0.1163, 0.8297], ["H", 0.2428, 0.395, 0.8731], ["H", 0.446, 0.0532, 0.8711]]}, "structure_after_r2scan": {"lattice_angstrom": [[12.271, 0.0, 0.0], [-6.135, 10.627, 0.0], [0.0, 0.0, 25.803]], "sites_fractional": [["Mo", 0.1851, 0.6744, 0.0421], ["Te", 0.8498, 0.3393, 0.9697], ["Te", 0.8479, 0.3378, 0.111], ["Mo", 0.3473, 0.0018, 0.0414], ["Te", 0.0164, 0.6718, 0.9721], ["Te", 0.0143, 0.6721, 0.1101], ["Mo", 0.1868, 0.1722, 0.041], ["Te", 0.8489, 0.8362, 0.9691], ["Te", 0.8481, 0.8386, 0.1104], ["Mo", 0.3447, 0.4997, 0.0424], ["Te", 0.0167, 0.1723, 0.9733], ["Te", 0.0146, 0.1703, 0.1086], ["Mo", 0.5132, 0.8386, 0.041], ["Te", 0.1833, 0.5086, 0.9723], ["Te", 0.1805, 0.505, 0.1119], ["Mo", 0.5161, 0.3401, 0.0416], ["Te", 0.1833, 0.0048, 0.9708], ["Te", 0.182, 0.0039, 0.1109], ["Mo", 0.684, 0.6719, 0.0403], ["Te", 0.3514, 0.3387, 0.9714], ["Te", 0.3492, 0.3363, 0.1123], ["Mo", 0.8468, 0.0006, 0.0389], ["Te", 0.5103, 0.667, 0.9732], ["Te", 0.5154, 0.6712, 0.1102], ["Mo", 0.6854, 0.1729, 0.0398], ["Te", 0.3483, 0.8379, 0.9707], ["Te", 0.3503, 0.8393, 0.1124], ["Mo", 0.8471, 0.5024, 0.0407], ["Te", 0.5146, 0.1714, 0.9722], ["Te", 0.5173, 0.171, 0.11], ["Mo", 0.0146, 0.8401, 0.0406], ["Te", 0.6816, 0.5043, 0.9706], ["Te", 0.6833, 0.5061, 0.1107], ["Mo", 0.0149, 0.3417, 0.0409], ["Te", 0.6792, 0.0026, 0.9702], ["Te", 0.6849, 0.0055, 0.1082], ["O", 0.4303, 0.0294, 0.8356], ["Hf", 0.7356, 0.9276, 0.8299], ["Hf", 0.4773, 0.4467, 0.5069], ["Al", 0.7356, 0.4315, 0.7394], ["Hf", 0.7799, 0.9463, 0.3823], ["O", 0.1391, 0.6803, 0.4969], ["O", 0.2409, 0.1483, 0.6004], ["Al", 0.0157, 0.9417, 0.7888], ["Al", 0.5874, 0.9846, 0.2876], ["O", 0.8359, 0.9788, 0.5944], ["Hf", 0.4406, 0.6126, 0.7079], ["O", 0.3043, 0.8293, 0.7764], ["Hf", 0.8158, 0.6565, 0.382], ["Al", 0.9243, 0.5607, 0.6086], ["Al", 0.2196, 0.3788, 0.7271], ["Hf", 0.2273, 0.8688, 0.4689], ["Hf", 0.5055, 0.024, 0.5717], ["O", 0.0773, 0.065, 0.8368], ["O", 0.1888, 0.2571, 0.6778], ["O", 0.5818, 0.7038, 0.7671], ["O", 0.4246, 0.3231, 0.6365], ["O", 0.4605, 0.5088, 0.8416], ["Hf", 0.1072, 0.2904, 0.5043], ["Al", 0.3251, 0.6095, 0.4907], ["O", 0.4762, 0.5121, 0.5797], ["Hf", 0.5384, 0.911, 0.4665], ["Al", 0.7934, 0.6815, 0.5339], ["O", 0.7007, 0.9768, 0.3241], ["O", 0.9683, 0.2772, 0.4518], ["O", 0.5942, 0.5748, 0.6845], ["O", 0.359, 0.0486, 0.5741], ["Al", 0.0106, 0.4299, 0.7658], ["O", 0.8449, 0.8334, 0.5137], ["O", 0.7229, 0.4704, 0.3595], ["O", 0.1541, 0.7465, 0.6937], ["O", 0.5898, 0.3886, 0.7744], ["O", 0.1631, 0.8107, 0.5846], ["Hf", 0.3468, 0.7593, 0.3663], ["O", 0.914, 0.9905, 0.4385], ["Al", 0.5962, 0.6243, 0.6195], ["Al", 0.8696, 0.8639, 0.619], ["O", 0.8316, 0.1596, 0.5414], ["O", 0.074, 0.5612, 0.6001], ["O", 0.1147, 0.037, 0.3697], ["O", 0.8267, 0.8364, 0.6835], ["O", 0.181, 0.638, 0.3181], ["Hf", 0.0838, 0.024, 0.4528], ["O", 0.574, 0.3464, 0.2916], ["O", 0.6645, 0.4024, 0.676], ["Al", 0.5173, 0.6517, 0.4093], ["Hf", 0.0208, 0.3853, 0.6372], ["O", 0.6793, 0.2535, 0.7354], ["O", 0.1007, 0.3294, 0.584], ["O", 0.2348, 0.9643, 0.6634], ["O", 0.5281, 0.7168, 0.6363], ["O", 0.6527, 0.0719, 0.6235], ["O", 0.3261, 0.6669, 0.5553], ["O", 0.0298, 0.1045, 0.5183], ["O", 0.3803, 0.7357, 0.7128], ["O", 0.9069, 0.4152, 0.3209], ["O", 0.1806, 0.3397, 0.887], ["O", 0.6648, 0.5402, 0.5089], ["Al", 0.2792, 0.6688, 0.7754], ["Hf", 0.2513, 0.1321, 0.6826], ["O", 0.4114, 0.8703, 0.6219], ["Al", 0.4647, 0.7755, 0.5918], ["O", 0.2577, 0.9741, 0.3235], ["O", 0.1492, 0.0531, 0.7477], ["O", 0.7479, 0.7094, 0.5956], ["O", 0.7769, 0.248, 0.3946], ["O", 0.301, 0.4873, 0.6594], ["O", 0.3453, 0.3578, 0.3382], ["O", 0.4566, 0.2748, 0.5277], ["Hf", 0.284, 0.3571, 0.609], ["Al", 0.1888, 0.9827, 0.5786], ["O", 0.5896, 0.1289, 0.3058], ["O", 0.3989, 0.6176, 0.3607], ["O", 0.3469, 0.0514, 0.4312], ["O", 0.946, 0.6661, 0.6591], ["Al", 0.4569, 0.3988, 0.7998], ["O", 0.3726, 0.2335, 0.8149], ["O", 0.0218, 0.8063, 0.779], ["O", 0.4426, 0.5734, 0.4688], ["O", 0.9631, 0.1562, 0.3569], ["O", 0.6025, 0.5813, 0.3848], ["Al", 0.1247, 0.8736, 0.3624], ["O", 0.6841, 0.3332, 0.474], ["Hf", 0.0039, 0.6614, 0.7418], ["O", 0.8521, 0.619, 0.4497], ["Al", 0.3018, 0.4769, 0.326], ["O", 0.4697, 0.0337, 0.7301], ["O", 0.6144, 0.8129, 0.4203], ["O", 0.5903, 0.9596, 0.2225], ["O", 0.5719, 0.8813, 0.5438], ["Hf", 0.0331, 0.221, 0.8451], ["Hf", 0.4962, 0.2079, 0.4632], ["O", 0.3819, 0.9012, 0.5088], ["O", 0.0709, 0.8608, 0.4279], ["Hf", 0.5231, 0.3987, 0.3639], ["O", 0.5653, 0.2087, 0.6048], ["Hf", 0.7095, 0.3061, 0.3348], ["O", 0.1499, 0.3847, 0.3519], ["O", 0.2797, 0.5149, 0.2641], ["Al", 0.0923, 0.8104, 0.6455], ["Al", 0.5158, 0.3879, 0.6952], ["Al", 0.0235, 0.5768, 0.3432], ["O", 0.4053, 0.4183, 0.7357], ["O", 0.4002, 0.7278, 0.8278], ["O", 0.6656, 0.2043, 0.8356], ["O", 0.2222, 0.8046, 0.393], ["O", 0.6064, 0.968, 0.8091], ["Al", 0.4419, 0.8926, 0.8145], ["O", 0.5854, 0.1047, 0.4963], ["O", 0.1665, 0.2222, 0.4372], ["Al", 0.2133, 0.1647, 0.8001], ["O", 0.8577, 0.4017, 0.6262], ["O", 0.848, 0.8818, 0.786], ["O", 0.1098, 0.5928, 0.7801], ["Al", 0.1896, 0.6904, 0.5636], ["O", 0.8726, 0.2172, 0.6528], ["O", 0.164, 0.2736, 0.7835], ["Hf", 0.511, 0.1771, 0.7756], ["O", 0.9048, 0.4288, 0.4966], ["O", 0.9885, 0.7025, 0.3443], ["Hf", 0.8421, 0.9931, 0.5108], ["O", 0.7347, 0.0335, 0.4551], ["O", 0.1712, 0.4826, 0.4841], ["O", 0.2922, 0.5319, 0.7608], ["O", 0.0298, 0.9033, 0.6133], ["O", 0.3759, 0.7309, 0.4445], ["Al", 0.423, 0.2107, 0.5904], ["Hf", 0.1489, 0.2098, 0.3623], ["O", 0.0776, 0.3966, 0.7107], ["O", 0.4776, 0.946, 0.4009], ["Hf", 0.7459, 0.7214, 0.7379], ["Hf", 0.702, 0.2515, 0.6577], ["Al", 0.8016, 0.0984, 0.6066], ["Hf", 0.4218, 0.04, 0.354], ["Al", 0.055, 0.5262, 0.4699], ["O", 0.8618, 0.0776, 0.8633], ["O", 0.538, 0.2324, 0.3814], ["O", 0.2846, 0.355, 0.5275], ["O", 0.4639, 0.3515, 0.437], ["Hf", 0.3419, 0.8765, 0.6977], ["O", 0.8152, 0.8119, 0.363], ["Al", 0.7945, 0.4906, 0.4938], ["O", 0.8944, 0.4608, 0.7413], ["O", 0.6368, 0.7769, 0.8689], ["O", 0.8674, 0.5917, 0.5518], ["O", 0.8044, 0.6008, 0.7506], ["O", 0.4296, 0.8847, 0.3107], ["O", 0.9662, 0.3196, 0.8137], ["Hf", 0.7836, 0.2319, 0.477], ["O", 0.1669, 0.974, 0.5103], ["Hf", 0.9676, 0.3197, 0.3758], ["Al", 0.5062, 0.6657, 0.833], ["O", 0.0366, 0.5136, 0.4027], ["O", 0.4192, 0.2125, 0.7157], ["H", 0.5173, 0.2853, 0.267], ["H", 0.6632, 0.9592, 0.2095], ["H", 0.3412, 0.5566, 0.2375], ["H", 0.2004, 0.5997, 0.2886], ["H", 0.754, 0.2589, 0.827], ["H", 0.6546, 0.1183, 0.8318], ["H", 0.2571, 0.4047, 0.8708], ["H", 0.4466, 0.0618, 0.8707]]}, "definitions": "The barrier for holes is the channel's valence edge less the insulator's, and that for electrons is the insulator's conduction edge less the channel's. By our own rule, the glass's valence edge passes over one filled level for every 20 anions, which in oxides usually puts it 0.2 to 0.7 eV under the highest, and with nitrogen can put it further. Its conduction edge passes over up to as many empty levels that are spread over fewer than ten atoms.", "run_times": ["r²SCAN and HSE06 on the channel in our DFT code, 2 runs (3 to 12 atoms): 17 to 235 s each on 16 vCPUs (AMD EPYC, Intel Xeon).", "melt, quench and vibrations of the glass with PET-MAD, 6 runs (110 atoms): 1,183 to 3,055 s each on 4 vCPUs (AMD EPYC, Intel Xeon).", "r²SCAN relaxation of the glass in our DFT code, 6 runs (110 atoms): 103 to 421 s each on 16 vCPUs (AMD EPYC, Intel Xeon).", "levels of the glass in our DFT code, once with HSE06 and twice with dielectric-dependent PBE0, 6 runs (110 atoms): 289 to 497 s each on 16 vCPUs (AMD EPYC).", "melt and quench of the film with PET-MAD, 16 runs (166 atoms): 999 to 2,696 s each on 4 vCPUs (AMD EPYC, Intel Xeon).", "relaxation of the sheet on the film with PET-MAD and D3, 16 runs (202 atoms): 389 to 1,817 s each on 4 vCPUs (AMD EPYC, Intel Xeon).", "r²SCAN+rVV10 relaxation of the stack in our DFT code, 16 runs (202 atoms): 135 to 577 s each on 16 vCPUs (AMD EPYC, Intel Xeon)."]}